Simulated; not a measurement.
{"step": "Si–H → bare Si + H in a nearby bond", "site": "a dangling bond on Si, backed by two Si and one O", "place": "0.5 Å into the Si from interface 1, the upper (001) face of Si under SiO₂", "stack": "La-doped HfO₂/SiO₂ on Si(001)", "series": ["H that leaves one passivated site, to end in a nearby bond (at H106, a dangling bond on Si, backed by two Si and one O) in a stack of La-doped HfO₂/SiO₂ on Si(001), by the charge"], "model": "The clean cell has 287 atoms and is 10.9 × 10.9 Å in the plane. It repeats 16 Å of Si, 6 Å of amorphous SiO₂, 11 Å of amorphous HfO₂ and 6 Å of amorphous SiO₂, with no vacuum. The cell is a periodic stack of 16 Å of Si(001), at its own r²SCAN lattice in the plane, and 11 Å of amorphous HfO₂, of about 9.0 g/cm³, with 6 Å of amorphous SiO₂ between them on each side. Two La atoms (1.7×10¹⁴ cm⁻²) lie at each interface of the SiO₂ with the HfO₂, as a dipole layer. The channel's two faces have 24 Si–O and 4 Si–H bonds, and 2 Si–Si between their own atoms. The film has just enough oxygen to close every shell. The learned potentials NEP89 and PET-MAD melted the film and cooled it over about 160 ps, with restraints that kept the faces' chosen bonds, the layers and a small dipole, and kept it from crystallising. It was chosen from several such quenches for a clean gap and a weak field in the channel, in r²SCAN. r²SCAN made and undid 24 defects in it, to let it settle, and relaxed its atoms and its period. A real interface has many local structures, and this is only one model.", "method": "Plane-wave PAW DFT in our DFT code, with waves that fade out about a cutoff of 510 eV and end at 561, the one k-point (¼, ¼, ¼) and 0.01 eV of Gaussian smearing. A model of springs sketched routes for this step, with its possible partners and the sides from which they meet. A learned potential followed those, and proposed 4 routes. The meta-GGA r²SCAN took a single point at each one's top, and relaxed the ends of each, with all atoms free in a fixed lattice. It ran a climbing-image nudged elastic band of five inner images on 3 of them, and the one with about the lowest top is given, with a preference for the named bonds and for low ends. The screened hybrid HSE06 then relaxed that route's ends and band again. The values in the double range-separated hybrid HISS are single points on HSE06's structures. The values in the GGA RPBE are single points on r²SCAN's structures. The periodic images of each stage's fitted dipole are removed by this study's own model of layered dielectrics. Every functional's start, top and end were solved with a search for lower electronic states. This is one step at one site of one model, and another mechanism can be lower. The energies have no vibrations, tunnelling or temperature.", "known_errors": "Against 10 measured activation energies of H₂'s reaction with dangling bonds and of the H's loss, with zero-point terms, HSE06 was 0.35 eV off on average (16% of their size). That missed our marks, but beat predicting no change between like cases. The others' mean misses were: HISS 0.36 eV (17%), r²SCAN 0.39 eV (18%). At the Si and Ge of a channel, its barriers counted from H₂ in the gas were on average 0.33 eV too low (21%), and its energies to free an H atom 0.48 eV too high (18%). Some of the measured barriers count from H₂ dissolved in the oxide, which could move that first error by 0.1 eV (6%) either way. Those are all in Si, SiGe, SiC or SiO₂, and no other material's, passivant's or step's energy was checked. In 162 cases drawn at random, a wider search from another seed found a top over 0.1 eV lower in r²SCAN for 11, by up to 1.05 eV (65% of its barrier). In 124 cases, VASP's r²SCAN barrier on the same structures differed by 0.01 eV on average (0.9%).", "conventions": "The reaction energy is the end's less the start's. Each is this route's own local minimum, with the reactants or the products side by side, and their lowest form can lie well under it. Atoms keep their numbers in the clean stack, but for added ones and the site's own H, which follow those, and z runs across the layers. Each near atom is given in one periodic image, so a bond may cross the cell's edge. An IAO charge is an atom's charge in our DFT code's intrinsic atomic orbitals.", "bonds_in_HSE06": {"broken": ["Si84–Si92", "Si95–H288"], "formed": ["Si84–H288", "Si92–H288"]}, "barrier_eV": {"HSE06": 2.93, "HISS": 3.19, "r²SCAN": 2.86, "RPBE": 2.71}, "reverse_barrier_eV": {"HSE06": 0.62, "HISS": 0.7, "r²SCAN": 0.63, "RPBE": 0.57}, "reaction_energy_eV": {"HSE06": 2.31, "HISS": 2.5, "r²SCAN": 2.23, "RPBE": 2.15}, "agreement_of_the_functionals": {"spread_of_the_barrier": "0.48 eV, or 16% of HSE06's barrier", "all_give_the_reaction_energy_one_sign": true}, "paths": {"HSE06": {"distance_along_it_angstrom": [0.0, 0.9, 1.8, 2.3, 3.19, 4.02, 4.84], "uncorrected_energy_eV": [0.0, 0.49, 2.05, 1.99, 2.93, 2.49, 2.31], "lengths_angstrom": {"Si84–Si92": [2.33, 2.34, 2.34, 2.32, 2.59, 3.04, 3.06], "Si84–H288": [3.21, 2.64, 1.85, 1.63, 1.53, 1.62, 1.68], "Si92–H288": [4.03, 3.16, 2.71, 2.6, 1.8, 1.54, 1.54], "Si95–H288": [1.48, 1.48, 1.55, 1.66, 2.22, 2.83, 3.28]}}, "r²SCAN": {"distance_along_it_angstrom": [0.0, 0.85, 1.69, 2.29, 3.22, 4.06, 4.87], "uncorrected_energy_eV": [0.0, 0.39, 1.92, 1.91, 2.86, 2.41, 2.23], "lengths_angstrom": {"Si84–Si92": [2.33, 2.34, 2.34, 2.32, 2.6, 3.05, 3.07], "Si84–H288": [3.21, 2.7, 1.97, 1.64, 1.53, 1.62, 1.68], "Si92–H288": [4.03, 3.22, 2.75, 2.62, 1.78, 1.54, 1.54], "Si95–H288": [1.49, 1.49, 1.51, 1.65, 2.23, 2.84, 3.28]}}}, "hydrogen's_vibrations_in_r²SCAN": {"moving_atoms_with_all_others_held": ["H288"], "harmonic_modes_per_cm": {"start": [641, 756, 2160], "top": ["383i", 691, 1969], "end": [667, 886, 1981]}, "zero_point_energy_to_add_eV": {"barrier": {"H": -0.056, "D": -0.039}, "reverse_barrier": {"H": -0.054, "D": -0.038}, "reaction_energy": {"H": -0.001, "D": -0.001}}}, "rates": {"about": "Estimates as (kT/h) exp(−barrier/kT), with any zero-point term above, and with no entropy or tunnelling. They are for atoms that already lie as at that end, so the supply of a reactant isn't in them. A barrier under 0.15 eV has none, nor has a path with no top between its ends, or an end that is held or that lies over a dip. The isotope ratio is from the harmonic partition functions of the modes above. An error of 0.1 eV is a factor of 18 at 125 °C, and of 6 at 400 °C.", "forward at 125 °C": {"log10_per_second": {"HSE06": -23.5, "HISS": -26.8, "r²SCAN": -22.6, "RPBE": -20.7}, "spread_in_decades": 6.1, "rate_over_that_with_D_for_every_moving_H": 1.8}, "forward at 400 °C": {"log10_per_second": {"HSE06": -8.4, "HISS": -10.3, "r²SCAN": -7.8, "RPBE": -6.7}, "spread_in_decades": 3.6, "rate_over_that_with_D_for_every_moving_H": 1.6}, "reverse at 125 °C": {"log10_per_second": {"HSE06": 5.8, "HISS": 4.7, "r²SCAN": 5.6, "RPBE": 6.4}, "spread_in_decades": 1.7, "rate_over_that_with_D_for_every_moving_H": 1.7}, "reverse at 400 °C": {"log10_per_second": {"HSE06": 8.9, "HISS": 8.3, "r²SCAN": 8.8, "RPBE": 9.3}, "spread_in_decades": 1.0, "rate_over_that_with_D_for_every_moving_H": 1.5}}, "electrons_in_HSE06": {"gap of Si, eV": 1.13, "start": {"iao_charges": {"H288": -0.1, "Si95": 0.68, "Si84": -0.16, "Si92": 1.08}}, "top": {"iao_charges": {"H288": 0.02, "Si95": 0.28, "Si84": 0.0, "Si92": 1.15}, "localised orbitals over the valence edge of Si": [{"eV": -0.01, "spin": "both", "filling": 1.0, "largest_shares": {"Si95": 0.3, "Si85": 0.12}}]}, "end": {"iao_charges": {"H288": -0.18, "Si95": 0.28, "Si84": 0.12, "Si92": 1.27}, "localised orbitals over the valence edge of Si": [{"eV": -0.09, "spin": "both", "filling": 1.0, "largest_shares": {"Si95": 0.31, "Si84": 0.1, "Si85": 0.05}}]}}, "ends_in_HSE06": {"start": [{"atom": "H288", "bonds_angstrom": {"Si95": 1.484}}, {"atom": "Si95", "bonds_angstrom": {"H288": 1.484, "O98": 1.654, "Si84": 2.339, "Si85": 2.343}, "bond_angles_degrees": [107.0, 108.0, 108.7, 108.8, 112.1, 112.2]}, {"atom": "Si84", "bonds_angstrom": {"Si92": 2.327, "Si95": 2.339, "Si79": 2.344, "Si76": 2.356}, "bond_angles_degrees": [101.6, 102.3, 112.5, 112.7, 113.7, 114.4]}, {"atom": "Si92", "bonds_angstrom": {"O103": 1.631, "O97": 1.632, "Si84": 2.327, "Si83": 2.343}, "bond_angles_degrees": [104.5, 105.8, 106.6, 109.6, 113.0, 116.4]}], "end": [{"atom": "H288", "bonds_angstrom": {"Si92": 1.543, "Si84": 1.684}, "bond_angles_degrees": [143.4]}, {"atom": "Si95", "bonds_angstrom": {"O98": 1.699, "Si84": 2.335, "Si85": 2.421}, "bond_angles_degrees": [84.3, 99.4, 101.3]}, {"atom": "Si84", "bonds_angstrom": {"H288": 1.684, "Si95": 2.335, "Si79": 2.337, "Si76": 2.354}, "bond_angles_degrees": [82.5, 96.1, 108.5, 116.4, 116.6, 123.5]}, {"atom": "Si92", "bonds_angstrom": {"H288": 1.543, "O97": 1.599, "O103": 1.607, "Si83": 2.306}, "bond_angles_degrees": [99.0, 101.5, 107.0, 109.9, 112.2, 124.5]}]}, "near_atoms_in_HSE06_angstrom": {"start": {"H288": [1.12, -1.77, 1.22], "Si84": [0.15, -0.11, -1.35], "Si92": [-1.42, 1.06, -0.09], "O103": [-0.73, 1.6, 1.29], "Si95": [1.72, -1.2, -0.01], "O97": [-2.55, -0.03, 0.35], "O98": [2.88, -0.12, 0.44], "Si76": [-1.23, -1.57, -2.58], "Si79": [1.49, 1.29, -2.66], "Si241": [-0.11, 2.79, 2.17], "Si91": [-3.67, -1.15, -0.07], "Si83": [-2.61, 2.65, -1.35], "Si96": [4.03, 0.92, -0.11], "Si85": [2.79, -2.84, -1.3], "O260": [1.3, -0.28, 3.9], "Si67": [-2.59, -0.16, -3.94], "O203": [-1.24, 3.85, 2.49], "Si68": [0.13, 2.62, -4.03], "Si71": [2.84, -0.12, -3.98], "Si66": [0.1, -2.86, -4.0], "O201": [3.34, -1.68, 3.17], "Si74": [-1.2, 3.96, -2.65], "Si215": [2.92, -0.36, 4.01], "Si75": [-3.98, 1.29, -2.7], "Si80": [4.2, -1.56, -2.71], "O105": [4.3, -3.57, 1.48], "Si138": [4.23, -3.02, 2.99]}, "top, those over 0.1 Å from the start": {"H288": [0.0, 0.0, 0.0], "Si84": [0.31, -0.3, -1.47], "O103": [-0.78, 1.68, 1.21], "Si95": [1.71, -1.37, 0.38], "O97": [-2.5, -0.07, 0.26]}, "end, those over 0.1 Å from the start": {"H288": [-0.48, 0.86, -0.97], "Si84": [0.49, -0.42, -1.48], "Si92": [-1.63, 1.23, -0.02], "O103": [-0.83, 1.64, 1.31], "Si95": [1.65, -1.27, 0.36], "O97": [-2.48, -0.1, 0.24], "Si83": [-2.74, 2.73, -1.38], "Si85": [2.65, -2.76, -1.26]}}, "other_routes_in_r²SCAN": ["Its top lies 0.02 eV under the given one's.", "Its top lies 0.01 eV under the given one's."], "run_times": ["r²SCAN relaxation in our DFT code (287 atoms): 182 s on 16 vCPUs (AMD EPYC).", "r²SCAN single point with a search for lower states in our DFT code, 4 runs (287 atoms): 214 to 504 s each on 32 vCPUs (AMD EPYC, Intel Xeon).", "sketches of the reaction's routes from a model of springs: 3 s on 2 vCPUs (AMD EPYC).", "searches for saddles and their ends with a learned potential, and not DFT (287 atoms): 38 s on one shared H100.", "r²SCAN single point in our DFT code, 4 runs (287 atoms): 195 to 292 s each on 16 vCPUs (Intel Xeon).", "r²SCAN relaxation of a reaction's end in our DFT code, 8 runs (287 atoms): 215 to 424 s each on 16 vCPUs (AMD EPYC, Intel Xeon, Intel Xeon Platinum 8488C).", "r²SCAN elastic band in our DFT code, 3 runs (287 atoms): 1,941 to 2,971 s each on 32 vCPUs (Intel Xeon).", "HSE06 relaxation in our DFT code (287 atoms): 473 s on 32 vCPUs (AMD EPYC).", "HSE06 single point with a search for lower states in our DFT code (287 atoms): 79 s on one H200.", "HSE06 relaxation of a reaction's end in our DFT code, 2 runs (287 atoms): 736 to 2,136 s each on 32 vCPUs (Intel Xeon).", "HSE06 elastic band in our DFT code (287 atoms): 170 s on one H100.", "HSE06 single point with a search for lower states in our DFT code, 3 runs (287 atoms): 72 to 75 s each on one H100.", "HISS single point with a search for lower states in our DFT code, 3 runs (287 atoms): 94 to 105 s each on one H100.", "HISS single point with a search for lower states in our DFT code (287 atoms): 97 s on one H200.", "RPBE single point with a search for lower states in our DFT code, 4 runs (287 atoms): 119 to 149 s each on 32 vCPUs (AMD EPYC, Intel Xeon).", "r²SCAN displacements of hydrogen in our DFT code, 3 runs (287 atoms): 351 to 548 s each on 16 vCPUs (AMD EPYC, AMD EPYC 9755)."]}